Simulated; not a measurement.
{"formula": "VZn8", "space_group": "I4/mmm", "property": "Bader charges", "method": {"name": "r²SCAN, with Bader's analysis of the density", "program": "our DFT code", "known_error": "In our tests on over 100 crystals, our DFT code's and VASP's mean charges of an element differed by 0.01 e in the median, and by about 0.3 e at most, in perchlorates, where our DFT code's match a calculation with all the electrons."}, "notes": ["A Bader charge is not an oxidation state: in a salt it's usually smaller, and in an alloy it also counts how the atoms share the space.", "Our own script averages the atoms' charges, and gives any maximum of the density on a bond between two like atoms of a non-metal or metalloid to those atoms.", "Electrons between the atoms, as in an electride, count as an atom's unless the density has a maximum there.", "The remaining notes are on the crystal's structure and ground state.", "r²SCAN can give a metal moments that are too large, or that the real one lacks, and can choose the wrong order."], "values": {"mean_charges_e": {"V": 0.81, "Zn": -0.1}, "mean_basin_volumes_Å3": {"V": 12.3, "Zn": 14.4}}, "structure": {"cell": {"a": 8.232, "c": 3.756}, "sites": [["V", "2a", 0, 0, 0], ["Zn", "8h", 0.33, 0.33, 0], ["Zn", "8i", 0.3361, 0, 0]], "relaxed_in": "r²SCAN", "starting_structure": "a calculated one from the Alexandria database"}, "ground_state": {"method": "r²SCAN", "program": "our DFT code", "energy_above_hull_meV_per_atom": 52, "magnetic_order": "antiferromagnetic"}, "run_times": {"this_property": ["Our DFT code, r²SCAN single point with Bader charges (18 atoms, 350 k-points, spin-polarised): 29 s on 16 vCPUs (AMD EPYC)."]}}